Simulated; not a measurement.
{"formula": "HoAsO4", "space_group": "I4_1/amd", "property": "point defect", "of": {"defect": "interstitial Ho"}, "method": {"name": "HSE06 supercell at one k-point, with the atoms held where r²SCAN left them after a search in PBEsol, and corrected for its size, with the 4f electrons of Ho held in the core, as many as Ho³⁺ has", "program": "VASP 6.6.1, with our DFT code for the band gap and the permittivities, and pydefect 0.10.1 for the correction", "known_error": "This sort of defect wasn't checked systematically, but donors' levels deeper than 0.1 eV were 0.3 eV from measured ones on average, and anion vacancies' 0.5 eV; any level at which the 4f shell of Ho gains or loses an electron is missing, and so is any charge that needs one."}, "notes": ["Charges from +3 to −1 were calculated, in a supercell of 72 atoms whose images lie 9.9 Å apart. There, at one mean-value k-point, away from Γ, VASP relaxed 15 defect structures with PBEsol, and then, with r²SCAN, the best at each charge that the defect held. A relaxation stops, often at its first step in the second functional, once it is predicted to gain under 4 meV more in the first or 8 meV in the second, and that gain is counted. One that runs out of steps may have up to 50 meV left. The size correction (after Kumagai and Oba) uses a static permittivity of 8.8 to 10.1 by axis.", "Only its likeliest places were calculated, so a lower one may have been missed. Only the nearest neighbours are listed, so longer bonds may be left out.", "The remaining notes are on the crystal's structure and ground state.", "Ho is calculated as trivalent, with its 4f electrons held in the core, so their moment and levels are left out. Its PAW file is pslibrary's, regenerated with an added f projector that was set by agreement with VASP.", "The gap in r²SCAN is usually too narrow, but the 4f levels that are left out, above all Pr's and Tb's, can really lie inside a wide gap, and make the real one narrower still."], "caution": "Some of these results are doubtful; see the notes after them.", "values": {"host_band_gap_eV": 6.07, "stable_charges": [3, 1, -1], "transition_levels": [{"charges": "+3/+1", "above_valence_band_eV": 3.03, "below_conduction_band_eV": 3.04}, {"charges": "+1/-1", "above_valence_band_eV": 4.45, "below_conduction_band_eV": 1.62}]}, "structure": {"origin_choice": 2, "cell": {"a": 7.027, "c": 6.264}, "sites": [["Ho", "4a", 0, 0.75, 0.125], ["As", "4b", 0, 0.25, 0.375], ["O", "16h", 0, 0.068, 0.1995]], "relaxed_in": "r²SCAN", "starting_structure": "a calculated one from the Materials Project"}, "ground_state": {"method": "r²SCAN", "program": "our DFT code", "energy_above_hull_meV_per_atom": 0, "magnetic_order_without_4f_moments": "none"}, "notes_on_the_results": {"notes": ["VASP then ran HSE06 on five of the defect's structures and on the perfect cell, with the atoms held. Those are the states that were stable in r²SCAN or might become so, and the hybrid hasn't tested any other charge. The valence-band top is the perfect cell's highest level, moved by r²SCAN's step from its k-point to the true top, and the gap of 6.1 eV is HSE06's by our DFT code. The 4f electrons of Ho are held in the core, so any band edge, level or trapping that they would bring is left out.", "As the Fermi level rises through the gap, the defect's charge goes from +3 to +1, then −1. (+3/+1) lies 3.03 eV above the valence-band top and 3.04 eV below the conduction-band bottom. It takes more than one electron at once (negative U), and there the charge +2 lies 0.84 eV higher. (+1/−1) lies 4.45 eV above the valence-band top and 1.62 eV below the conduction-band bottom. It takes more than one electron at once (negative U), and there the charge 0 lies 0.16 eV higher.", "Counting from the valence-band top, the study from r²SCAN's energies, in the same gap, has (+3/+1) at 2.94 eV; (+1/−1) at 4.37 eV.", "At a charge of +3, it has 6 O at 2.15 to 2.42 Å. At a charge of +1, it has 5 O at 1.99 to 2.37 Å, and one As atom has moved 1.3 Å away from it. At a charge of −1, it has 5 O at 2.08 to 2.27 Å, and 3 O atoms have moved 0.8 to 1.0 Å off their sites.", "HSE06 often makes so wide a gap too narrow, by a few tenths of an eV or, in the widest, by over 2 eV, so levels may lie further from one edge or both than is given, and one just inside the true gap may be missed.", "The remaining notes are on the crystal's structure and ground state.", "Only estimates put some other structures of this formula higher, so one may still be lower. They rest partly on a stored DFT result in our DFT code's r²SCAN+rVV10, shifted by a fit to the scale of our DFT code's r²SCAN, and partly on a structure that a learned potential relaxed, and DFT didn't."]}, "run_times": {"this_property": ["Our DFT code, r²SCAN single point (12 atoms, 4×4×4 k-mesh): 6 s on 4 vCPUs (AMD EPYC).", "Our DFT code, HSE06 single point with band energies (12 atoms, 32 k-points, bands at 2 k-points): 26 s on 16 vCPUs (AMD EPYC).", "Our DFT code, r²SCAN single point with band energies (12 atoms, 5×5×5 k-mesh, bands at 4 k-points): 6 s on 4 vCPUs (AMD EPYC).", "Our DFT code, r²SCAN DFPT Γ-point phonons, permittivity and Born charges with their ground state (12 atoms, 4×4×4 k-mesh, 4×4×4 k-mesh for the field's response in a reduced basis, 8×8×8 k-mesh for the sum of the electric susceptibility): 3.0 min on 16 vCPUs (AMD EPYC).", "pydefect, finite-size charge corrections, 20 runs: 2 to 3 s each on 4 vCPUs (AMD EPYC), summing to 46 s.", "Its runs, timed or not, include those on the perfect crystal, and the semilocal search for the defect's structures."]}}